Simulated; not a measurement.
{"formula": "CuInCr4S8", "space_group": "F-43m", "property": "surface energy and band edges", "of": {"face": "(1 1 1)", "terminations": ["In, with 4 S at 0.82 Å beneath it as cut", "Cr, with Cu at 0.63 Å beneath it as cut"]}, "method": {"name": "r²SCAN on a slab", "program": "dft"}, "notes": ["The cut breaks 6.8 Cr–S (2.44 Å), 2.3 Cu–S (2.31 Å) and 2.3 In–S (2.44 Å) bonds per nm², for the two new faces together.", "The slab's two sides differ, so its energy and stress are their means, and any pair of numbers is in the order of the terminations.", "The slab is bare and stoichiometric. A learned potential (PET-OMat) chose its cut.", "The remaining notes are on the crystal's structure and ground state.", "r²SCAN can choose the wrong magnetic order, or give one to a crystal that really has none."], "caution": "Some of these results are doubtful; see the notes after them.", "values": {"mean_surface_energy_J_per_m2": null, "ionisation_energy_eV": null, "electron_affinity_eV": null}, "structure": {"cell": {"a": 10.073}, "sites": [["Cu", "4a", 0, 0, 0], ["In", "4c", 0.25, 0.25, 0.25], ["Cr", "16e", 0.6304, 0.6304, 0.6304], ["S", "16e", 0.3897, 0.3897, 0.3897], ["S", "16e", 0.8676, 0.8676, 0.8676]], "relaxed_in": "r²SCAN", "starting_structure": "a calculated one from the Materials Cloud three-dimensional crystals database, as copied in the data set Massive Atomic Diversity", "slab": {"atoms": 84, "thickness_A": 17.4, "surface_cell": {"a": 7.13, "b": 12.32, "gamma": 90.0}}}, "ground_state": {"method": "r²SCAN", "program": "dft", "energy_above_hull_meV_per_atom": 0, "magnetic_order": "antiferromagnetic"}, "notes_on_the_results": {"notes": ["As cut, the slab has an electric field inside, from a polar cut or from charge that passes between its sides, and it wasn't relaxed. Another termination of this face needn't have one. Such a field tilts a slab's levels, and makes its energy depend on its thickness. So its figures are unreliable, and none is given as a value.", "The remaining notes are on the crystal's structure and ground state.", "In its magnetic order, a distortion strains the crystal by up to 0.3% and shifts atoms by up to 0.01 Å, which is averaged out in the structure that is given.", "Without a U, the gap in r²SCAN of a compound with moments on an open d shell can be several times too narrow."], "on_the_method": {"known_error": "None applies, since it gives no value."}}, "run_times": {"this_property": ["The learned potential PET-OMat, first guess at the structure, which DFT may not use (28 atoms): 8 s on 4 vCPUs (Intel Xeon).", "The learned potential PET-OMat, screening and relaxations of candidate slabs, 7 runs: from 12 s (at most 96 atoms) to 2.7 min (at most 200 atoms, 2 faces) on 16 vCPUs (Intel Xeon), summing to 11 min.", "r²SCAN single point, 20 runs (spin-polarised): from 24 s (28 atoms, 60 k-points) to 9.0 min (168 atoms, 6 k-points, cell with vacuum) on 16 vCPUs (AMD EPYC), summing to 61 min.", "r²SCAN single point, 4 runs (28 atoms, spin-polarised): from 23 s (3×3×3 k-mesh) to 42 s (32 k-points) on 4 vCPUs (AMD EPYC), summing to 2.3 min.", "r²SCAN single point, 4 runs (spin-polarised, cell with vacuum): from 17 min (168 atoms, 20 k-points) to 56 min (140 atoms, 30 k-points) on 32 vCPUs (Intel Xeon), summing to 2.2 h.", "r²SCAN relaxation in a fixed cell, 4 runs (spin-polarised, cell with vacuum, 5 steps): from 73 s (56 atoms, 6 k-points) to 5.1 min (168 atoms, 4 k-points) on 16 vCPUs (AMD EPYC), summing to 13 min.", "r²SCAN single point with band energies, 2 runs (bands at 14 k-points, spin-polarised, cell with vacuum): 4.9 min (84 atoms, 12 k-points) and 18 min (168 atoms, 6 k-points) on 16 vCPUs (AMD EPYC).", "r²SCAN single point with band energies (28 atoms, 18 k-points, bands at 1 k-point, spin-polarised): 23 s on 4 vCPUs (AMD EPYC).", "HSE06 single point with band energies (28 atoms, 18 k-points, bands at 1 k-point, spin-polarised): 73 s on 16 vCPUs (AMD EPYC).", "HSE06 single point (56 atoms, 6 k-points, spin-polarised, cell with vacuum): 63 min on 32 vCPUs (AMD EPYC).", "HSE06 single point, out of memory (112 atoms, 4 k-points, spin-polarised, cell with vacuum): 26 s on 16 vCPUs (AMD EPYC).", "Together these used 133 vCPU-hours.", "These runs were for 7 cuts of its faces together."]}}